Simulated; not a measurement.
{"formula": "CsKNaF3", "space_group": "P2_1/m", "property": "relaxed structure and formation energy", "method": {"name": "r²SCAN", "program": "dft", "known_error": "On oxides and halides in our tests, it missed measured formation enthalpies by 0.07 eV per atom and volumes by 1% on average. Its competing phases and elements may have used any of our builds. Put on one zero, their energies agreed within 0.13 meV per atom in nine of ten, but about one magnetic run in fifty ended in another state."}, "notes": ["A learned potential took the relaxation's first steps, and DFT finished it. No distortion of lower symmetry was looked for, except any that an order of spins or orbitals brings, so the crystal may be unstable against one.", "The hull is built from a list of measured and predicted phases of these elements, in the same method. Most of those were relaxed by a learned potential and then loosely by DFT, which in a few left the potential's cell as it was.", "A label such as F1 counts that element's sites, in the structure's order.", "The formation energy is relative to bcc Cs, bcc K, bcc Na and F₂ molecules.", "Our list of phases has no other structure of this formula, so none was compared.", "The gap of a halide in r²SCAN is typically 25 to 35% too narrow, by our tests."], "values": {"formation_energy_eV_per_atom": -2.877, "energy_above_hull_meV_per_atom": 35, "cohesive_energy_eV_per_atom": 3.75, "band_gap_eV": 6.47, "gap_is_direct": true, "least_direct_gap_eV": 6.47, "density_g_per_cm3": 3.65, "volume_Å3_per_atom": 19.11, "magnetic_order": "none", "dimensions_of_bonding": 3, "is_polar": false, "nearest_neighbours_Å": {"Na–F": 2.25, "K–F": 2.65, "Cs–F": 2.94}, "neighbours": {"Cs": "7 F (4 at 2.94, 1 at 3.03 and 2 at 3.15 Å)", "K": "6 F (1 at 2.65, 3 at 2.67 and 2 at 2.68 Å) [KF₆ trigonal prism]", "Na": "5 F at 2.25 to 2.33 Å [NaF₅ trigonal bipyramid]", "F1": "1 Na at 2.32 Å, 3 K at 2.67 Å and 2 Cs at 2.94 Å", "F2": "1 Na at 2.25 Å, 3 K (1 at 2.65 and 2 at 2.68 Å) and 2 Cs at 2.94 Å", "F3": "3 Na (2 at 2.26 and 1 at 2.33 Å) and 3 Cs (1 at 3.03 and 2 at 3.15 Å)"}, "shortest_distances_of_other_pairs_Å": {"K–Na": 3.36, "Na–Na": 3.37, "Cs–Na": 3.58, "Cs–K": 3.88, "K–K": 3.88, "Cs–Cs": 3.92}, "lowest_mixture_of_other_formulas": [{"formula": "CsF", "space_group": "Fm-3m", "share_of_atoms": 0.333, "formation_energy_eV_per_atom": -2.856, "structure_is_from": "the Materials Project"}, {"formula": "KF", "space_group": "Fm-3m", "share_of_atoms": 0.333, "formation_energy_eV_per_atom": -2.929, "structure_is_from": "the Materials Project"}, {"formula": "NaF", "space_group": "Fm-3m", "share_of_atoms": 0.333, "formation_energy_eV_per_atom": -2.951, "structure_is_from": "the Materials Project"}], "energy_above_that_mixture_meV_per_atom": 35}, "structure": {"cell": {"a": 6.507, "b": 3.92, "c": 9.214, "beta": 102.63}, "sites": [["Cs", "2e", 0.1555, 0.25, 0.1831], ["K", "2e", 0.7369, 0.25, 0.4446], ["Na", "2e", 0.3763, 0.25, 0.8591], ["F", "2e", 0.0715, 0.25, 0.6725], ["F", "2e", 0.5347, 0.25, 0.6654], ["F", "2e", 0.6904, 0.25, 0.0386]], "relaxed_in": "r²SCAN", "before_relaxation": {"source": "a calculated one from the Alexandria database", "space_group": "P2_1/m", "cell": {"a": 6.573, "b": 3.962, "c": 9.518, "beta": 102.21}, "sites": [["Cs", "2e", 0.1524, 0.25, 0.1837], ["K", "2e", 0.7372, 0.25, 0.4458], ["Na", "2e", 0.3764, 0.25, 0.8618], ["F", "2e", 0.0715, 0.25, 0.6711], ["F", "2e", 0.5339, 0.25, 0.6667], ["F", "2e", 0.6963, 0.25, 0.0351]]}}, "notes_on_the_results": {"notes": ["Through its 5 F, Na shares edges with 2 Na, and corners with 2 Na (Na–F–Na 121°). That count leaves out Cs and K.", "No moments survive from a start with parallel spins.", "The band gap is direct, at Γ."]}, "run_times": {"relaxation_and_ground_state": ["The learned potential PET-MAD, first guess at the structure, which DFT may not use (12 atoms): 8 s on 4 vCPUs (Intel Xeon).", "r²SCAN single point, 2 runs (12 atoms): 11 s (48 k-points, spin-polarised) and 16 s (168 k-points) on 4 vCPUs (Intel Xeon).", "r²SCAN relaxation (12 atoms, 48 k-points, 5 steps): 12 s on 4 vCPUs (Intel Xeon).", "r²SCAN single point with band energies (12 atoms, 48 k-points, bands at 96 k-points): 4 s on 16 vCPUs (AMD EPYC).", "r²SCAN single point with band energies (12 atoms, 48 k-points, bands at 5 k-points): 6 s on 4 vCPUs (Intel Xeon).", "Together these used 4.6 vCPU-minutes."]}}